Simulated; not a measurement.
{"formula": "TiMo4", "space_group": "R-3m", "property": "Bader charges", "method": {"name": "r²SCAN, with Bader's analysis of the density", "program": "our DFT code", "known_error": "In our tests on over 100 crystals, our DFT code's and VASP's mean charges of an element differed by 0.01 e in the median, and by about 0.3 e at most, in perchlorates, where our DFT code's match a calculation with all the electrons."}, "notes": ["Sites are numbered by element in the order of the structure's list, and are given only where an element's atoms differ by 0.05 e or more.", "A Bader charge is not an oxidation state: in a salt it's usually smaller, and in an alloy it also counts how the atoms share the space.", "Our own script averages the atoms' charges, and gives any maximum of the density on a bond between two like atoms of a non-metal or metalloid to those atoms.", "Electrons between the atoms, as in an electride, count as an atom's unless the density has a maximum there."], "values": {"mean_charges_e": {"Ti": 1.22, "Mo": -0.3}, "charges_of_unlike_sites_e": {"Mo1": -0.25, "Mo2": -0.36}, "mean_basin_volumes_Å3": {"Ti": 9.9, "Mo": 17.0}}, "structure": {"cell": {"a": 4.44, "c": 13.709}, "sites": [["Ti", "3a", 0, 0, 0], ["Mo", "6c", 0, 0, 0.2041], ["Mo", "6c", 0, 0, 0.4018]], "relaxed_in": "r²SCAN", "starting_structure": "a calculated one from the Open Quantum Materials Database"}, "ground_state": {"method": "r²SCAN", "program": "our DFT code", "energy_above_hull_meV_per_atom": 0, "magnetic_order": "none"}, "run_times": {"this_property": ["Our DFT code, r²SCAN single point with Bader charges (5 atoms, 11×11×11 k-mesh): 17 s on 4 vCPUs (AMD EPYC)."]}}